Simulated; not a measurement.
{"formula": "ScTi3Fe8", "space_group": "R3m", "property": "orbital make-up of the electronic states", "method": {"name": "r²SCAN, with Löwdin's projections of the states", "program": "our DFT code", "known_error": "In our tests on 61 crystals, our DFT code and VASP agreed within 0.05 eV on a centre and 1 point on a share nine times in ten, but another choice of orbitals often changes a share by 10 to 60% of itself, and typically moves a centre by 0.1 eV, or by 0.3 for an early metal's d and 0.7 for a metal's p."}, "notes": ["Our DFT code projects the states on free atoms' orbitals, made orthogonal by Löwdin's method, and our own script averages over energy, so counts and shares are approximate.", "A shell's centre is the mean energy of the middle 80% of its filled states, over all its element's atoms, and its marks are the means around their 10% and 90% points. Its count includes its share of the bonds, so a formally empty shell has one too.", "Energies are from the Fermi level, and states are counted down to −12 eV, or −17 for Sc 3d and Ti 3d. A shell may have gaps between its marks, so its centre is a mean and needn't be a level. Weight in a distant band can pull a mark far out, and the centre too.", "Densities of states are of both spins, and are converged to about 5%, except beside narrow peaks and in dips. Those at the Fermi level are averaged over about 0.1 eV, so beside a steep edge they take in its tail.", "The rest of the states lies in shells that aren't named, such as most elements' outer s, or in no orbital, as between the atoms. Most metals' empty p shells aren't projected on, so their neighbours' counts and shares take in part of that weight.", "The d shell of Sc is wide enough to take in part of the neighbours' states, so its weight in the filled states and at the Fermi level can be too high.", "The remaining notes are on the crystal's structure and ground state.", "r²SCAN puts the magnetic metals Cr, Fe and Co too low in energy beside many of their compounds, so one that has been made can seem unstable, most of all where that element is among its competing phases.", "r²SCAN can give a metal moments that are too large, or that the real one lacks, and can choose the wrong order."], "values": {"filled_shells": {"Sc 3d": {"electrons_per_atom": 2.0, "centre_eV": -2.07, "lower_mark_eV": -4.3, "upper_mark_eV": -0.8}, "Ti 3d": {"electrons_per_atom": 2.9, "centre_eV": -2.01, "lower_mark_eV": -4.0, "upper_mark_eV": -0.8}, "Fe 3d": {"electrons_per_atom": 6.8, "centre_eV": -2.62, "lower_mark_eV": -4.4, "upper_mark_eV": -1.1}}, "states_at_the_fermi_level_per_eV_per_atom": 0.54, "mean_states_per_eV_per_atom_in_ranges_from_the_fermi_level": {"−1.5 to 0 eV": 1.07, "−0.3 to 0 eV": 0.45, "0 to 0.3 eV": 0.66, "0 to 1.5 eV": 1.08}, "shares_at_the_fermi_level_percent": {"Fe 3d": 50, "Ti 3d": 25, "Sc 3d": 4, "the rest": 21}, "states_at_the_fermi_level_per_eV_per_atom_of_its_element": {"Sc 3d": 0.28, "Ti 3d": 0.54, "Fe 3d": 0.4}}, "structure": {"cell": {"a": 4.871, "c": 23.869}, "sites": [["Sc", "3a", 0, 0, 0], ["Ti", "3a", 0, 0, 0.1256], ["Ti", "3a", 0, 0, 0.4998], ["Ti", "3a", 0, 0, 0.6241], ["Fe", "3a", 0, 0, 0.3124], ["Fe", "3a", 0, 0, 0.8125], ["Fe", "9b", 0.1662, 0.8338, 0.3968], ["Fe", "9b", 0.1671, 0.8329, 0.8948]], "relaxed_in": "r²SCAN", "starting_structure": "a guess, made by putting other elements into another crystal's structure, and relaxing or resizing it with learned potentials"}, "ground_state": {"method": "r²SCAN", "program": "our DFT code", "energy_above_hull_meV_per_atom": 1, "magnetic_order": "ferrimagnetic"}, "notes_on_the_results": {"notes": ["Within 1.5 eV of the Fermi level the density of states, per eV and atom and averaged over about 0.1 eV, is highest (2.32) at −1.30 eV. It stays above half of that from −1.93 to −0.88 eV, which reaches beyond those 1.5 eV. Within 1.5 eV of the Fermi level it is lowest (0.24) at −0.40 eV."]}, "run_times": {"this_property": ["Our DFT code, r²SCAN single point with density of states (12 atoms, 9×9×9 k-mesh, 16×16×16 k-mesh for the density of states, spin-polarised): 2.9 min on 16 vCPUs (AMD EPYC)."]}}